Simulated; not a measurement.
{"formula": "ScMgPt4Ga2", "space_group": "P4/mmm", "property": "orbital make-up of the electronic states", "method": {"name": "r²SCAN, with Löwdin's projections of the states", "program": "our DFT code", "known_error": "In our tests on 61 crystals, our DFT code and VASP agreed within 0.05 eV on a centre and 1 point on a share nine times in ten, but another choice of orbitals often changes a share by 10 to 60% of itself, and typically moves a centre by 0.1 eV, or by 0.3 for an early metal's d and 0.7 for a metal's p."}, "notes": ["Our DFT code projects the states on free atoms' orbitals, made orthogonal by Löwdin's method, and our own script averages over energy, so counts and shares are approximate.", "A shell's centre is the mean energy of the middle 80% of its filled states, over all its element's atoms, and its marks are the means around their 10% and 90% points. Its count includes its share of the bonds, so a formally empty shell has one too.", "Energies are from the Fermi level, and states are counted down to −12 eV, or −17 for Sc 3d, Ga 4s and Ga 4p. A shell may have gaps between its marks, so its centre is a mean and needn't be a level. Weight in a distant band can pull a mark far out, and the centre too.", "Densities of states are of both spins, and are converged to about 5%, except beside narrow peaks and in dips. Those at the Fermi level are averaged over about 0.1 eV, so beside a steep edge they take in its tail.", "The rest of the states lies in shells that aren't named, such as most elements' outer s, or in no orbital, as between the atoms. Most metals' empty p shells aren't projected on, so their neighbours' counts and shares take in part of that weight.", "The d shell of Sc is wide enough to take in part of the neighbours' states, so its weight in the filled states and at the Fermi level can be too high.", "These states are calculated without spin–orbit coupling, which would split Pt 5d."], "caution": "The crystal's structure or ground state is in some doubt; see the notes after the results.", "values": {"filled_shells": {"Sc 3d": {"electrons_per_atom": 1.9, "centre_eV": -3.32, "lower_mark_eV": -6.5, "upper_mark_eV": -0.5}, "Pt 5d": {"electrons_per_atom": 9.1, "centre_eV": -3.75, "lower_mark_eV": -5.6, "upper_mark_eV": -2.0}, "Ga 4s": {"electrons_per_atom": 1.3, "centre_eV": -7.46, "lower_mark_eV": -9.6, "upper_mark_eV": -1.7}, "Ga 4p": {"electrons_per_atom": 2.5, "centre_eV": -4.27, "lower_mark_eV": -7.0, "upper_mark_eV": -0.8}}, "states_at_the_fermi_level_per_eV_per_atom": 0.28, "mean_states_per_eV_per_atom_in_ranges_from_the_fermi_level": {"−1.5 to 0 eV": 0.36, "−0.3 to 0 eV": 0.3, "0 to 0.3 eV": 0.27, "0 to 1.5 eV": 0.36}, "shares_at_the_fermi_level_percent": {"Pt 5d": 33, "Ga 4p": 28, "Sc 3d": 16, "Ga 4s": 6, "the rest": 16}, "states_at_the_fermi_level_per_eV_per_atom_of_its_element": {"Sc 3d": 0.36, "Pt 5d": 0.18, "Ga 4s": 0.071, "Ga 4p": 0.31}}, "structure": {"cell": {"a": 4.654, "c": 5.75}, "sites": [["Sc", "1a", 0, 0, 0], ["Mg", "1d", 0.5, 0.5, 0.5], ["Pt", "4i", 0, 0.5, 0.2541], ["Ga", "1b", 0, 0, 0.5], ["Ga", "1c", 0.5, 0.5, 0]], "relaxed_in": "r²SCAN", "starting_structure": "a calculated one from the Open Quantum Materials Database"}, "ground_state": {"method": "r²SCAN", "program": "our DFT code", "energy_above_hull_meV_per_atom": 74, "magnetic_order": "none"}, "notes_on_the_results": {"notes": ["Within 1.5 eV of the Fermi level the density of states, per eV and atom and averaged over about 0.1 eV, is highest (0.56) at +0.75 eV. Within 1.5 eV of the Fermi level it is lowest (0.27) at +0.15 eV.", "The remaining notes are on the crystal's structure and ground state.", "Started from a learned potential's guess instead, DFT relaxes the crystal into another form, with space group P4/mmm and 15.40 Å³ per atom, which is 3 meV per atom lower."]}, "run_times": {"this_property": ["Our DFT code, r²SCAN single point with density of states (8 atoms, 384 k-points, 2,352-point k-mesh for the density of states): 13 s on 16 vCPUs (AMD EPYC)."]}}